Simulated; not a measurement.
{"material": "K₀.₅Ag₀.₅Ta₀.₂₅Nb₀.₇₅O₃/KTa₀.₇₅Nb₀.₂₅O₃ on NaTaO₃(001)", "family": "junctions of perovskite oxides", "design": {"substrate": "NaTaO3", "face": "001", "first": "K0.5Ag0.5Ta0.25Nb0.75O3", "second": "KTa0.75Nb0.25O3"}, "junction": "K₀.₅Ag₀.₅Ta₀.₂₅Nb₀.₇₅O₃/KTa₀.₇₅Nb₀.₂₅O₃ on NaTaO₃(001)", "structure": "perovskite", "substrate": "NaTaO₃", "face": "(001)", "method": {"program": "dft", "version": "0.2.0 for most permittivities and relaxations of superlattices", "settings": "PAW at 520 eV. Each layer is relaxed in r²SCAN as a strained bulk crystal. Its band edges are those of a dielectric-dependent hybrid, which is PBE0 with its share of exact exchange set once to the inverse of the layer's electronic permittivity in r²SCAN. r²SCAN adds the shifts from a finer k-mesh and from spin–orbit coupling. The potentials at the atoms of an r²SCAN superlattice line up the two layers, whose middles are held while the interfaces relax, and the barriers are the mean of its two interfaces'."}, "check_against_measurements": {"summary": "The barrier for holes was compared with five measured junctions (Schafranek et al., 2011; Treske et al., 2015; Baniecki et al., 2017; Kim et al., 2019; Hoffmann et al., 2026), which are too few for a verdict. Two of the five are photoemission values that their authors think 0.3 and 0.4 eV too small, and two more junctions were left out since laboratories disagree. Its mean error was 0.58 eV in a value, more than the measured values' mean size of 0.34 eV, and 0.43 eV in a change between two junctions, which beats predicting no change (0.73 eV) only through one of the five. Two barriers calculated as 1.1 eV were measured as 0.16 and 0.30 eV, and one calculated as −0.54 eV as 0.15 eV. HSE06, which hadn't been chosen beforehand, did better on the same five, with 0.37 eV in a value and 0.16 eV in a change. The barrier for electrons did worse than predicting no change, with a mean error of 1.2 eV on six junctions, whose values were derived from valence offsets and gaps, or from tunnelling fits that their authors call underestimates (Kim et al., 2017 and 2019; Cho et al., 2021). Alloys and the gaps are unchecked.", "properties": {"barrier for holes": {"bar": "missed, with too few cases, an error in a change of 0.43 eV, against a bar of 0.35 and 0.73 for predicting no change, and an error in a value of 0.58 eV, against a bar of 0.17", "least_change_taken_as_resolved": "0.75 eV"}}, "failed": {"barrier for electrons": "an error in a change of 0.83 eV, against a bar of 0.13 and 0.27 for predicting no change"}}, "warnings": "An alloy is one small ordered cell, the interfaces are undoped, and the atoms don't vibrate. Whether a layer could be grown, or would relax its strain, separate or take another structure, is untested. Each bulk layer keeps a centre of inversion, so a ferroelectric is calculated unpolarised. The superlattice's free planes can polarise. In five junctions with a titanate, barring their moves in the plane changed the r²SCAN line-up by up to 0.05 eV. Relaxed in the DFT code's r²SCAN, eleven alloys' lattice constants lay from 0.1% below to 0.8% above the interpolated ones, so an alloy's strains can be out by that much. Two B cations in equal amounts are in rock-salt order, whose gap may be far from a random alloy's. The layers share an AO plane at one interface and a BO₂ plane at the other, and the barriers are the mean of the two. Those planes leave no charge even where the cations' valences differ, so any electron gas is left out.", "definitions": "The barrier for electrons is the second layer's conduction edge less the first's, and that for holes is the first's valence edge less the second's. Of the four methods, the last is the result, and the only one that the check against measurements speaks of. The substrate only sets the lattice in the plane. Strain is positive under tension, against a lattice that in an alloy is interpolated linearly between calculated ones.", "barriers_from_the_first_layer_into_the_second_eV": {"r²SCAN": {"electrons": 0.172, "holes": 0.541}, "HSE06": {"electrons": 0.199, "holes": 0.444}, "dielectric-dependent hybrid": {"electrons": 0.273, "holes": 0.671}, "that hybrid with spin–orbit coupling": {"electrons": 0.232, "holes": 0.711}}, "calculated_alignment": "straddling (type I)", "layers": [{"material": "K₀.₅Ag₀.₅Ta₀.₂₅Nb₀.₇₅O₃", "is_an_ordered_model_of_an_alloy": true, "strains_along_the_cell_vectors_in_the_plane_percent": [-2.0, -2.0], "principal_strains_in_the_plane_percent": [-2.0, -2.0], "strain_along_the_growth_percent": 1.22, "mean_bonds_A": {"Ta–O": 1.978, "Nb–O": 1.98}, "mean_B_O_B_angles_degrees": {"in the plane": 163.8, "across the plane": 168.4}, "electronic_permittivity_r2scan": 6.08, "share_of_exact_exchange": 0.165, "orbitals_of_the_edges_r2scan": {"valence": {"O 2p": 0.469, "Ag 4d": 0.53}, "conduction": {"Nb 4d": 0.983, "Ag 4d": 0.009}}, "gap_eV": {"r²SCAN": 1.691, "HSE06": 2.687, "dielectric-dependent hybrid": 2.691, "that hybrid with spin–orbit coupling": 2.638}, "structure_before_relaxing_A": {"symbols": ["O", "O", "O", "O", "O", "O", "O", "O", "O", "O", "O", "O", "Ta", "Nb", "Nb", "Nb", "K", "Ag", "K", "Ag"], "cell": [[5.49, 0.0, 0.0], [0.0, 5.49, 0.0], [0.0, 0.0, 8.018577]], "positions": [[1.23525, 1.50975, -0.200475], [3.98025, 1.23525, 0.200475], [1.50975, 4.25475, -0.200475], [4.25475, 3.98025, 0.200475], [0.274485, 0.0, 2.004644], [2.470515, 2.745, 2.004644], [1.23525, 1.50975, 4.209764], [3.98025, 1.23525, 3.808813], [1.50975, 4.25475, 4.209764], [4.25475, 3.98025, 3.808813], [-0.274485, 0.0, 6.013933], [3.019485, 2.745, 6.013933], [0.0, 0.0, 0.0], [2.745, 2.745, 0.0], [0.0, 0.0, 4.009288], [2.745, 2.745, 4.009288], [2.745, 0.0, 2.004644], [0.0, 2.745, 2.004644], [2.745, 0.0, 6.013933], [0.0, 2.745, 6.013933]]}, "structure_after_relaxing_A": {"symbols": ["O", "O", "O", "O", "O", "O", "O", "O", "O", "O", "O", "O", "Ta", "Nb", "Nb", "Nb", "K", "Ag", "K", "Ag"], "cell": [[5.49, 0.0, 0.0], [0.0, 5.49, 0.0], [0.000349, -0.001316, 8.018591]], "positions": [[1.21005, 1.533398, 7.800449], [3.951739, 1.208188, 0.000239], [1.53861, 4.280496, 8.018352], [4.280299, 3.955286, 0.218141], [0.104187, 0.174088, 2.000566], [2.568881, 2.640998, 2.006525], [1.20612, 1.537246, 4.228083], [3.950871, 1.203537, 4.008643], [1.539478, 4.285147, 4.009948], [4.284229, 3.951438, 3.790508], [5.386162, -0.175404, 6.018025], [2.921468, 2.847686, 6.012065], [-0.0, -0.0, 0.0], [2.745, 2.745, 0.0], [0.000174, -0.000658, 4.009295], [2.745174, 2.744342, 4.009295], [2.779513, -0.035098, 2.006526], [0.025859, 2.721691, 2.006994], [2.710836, 0.033782, 6.012064], [-0.02551, 2.766992, 6.011597]]}}, {"material": "KTa₀.₇₅Nb₀.₂₅O₃", "is_an_ordered_model_of_an_alloy": true, "strains_along_the_cell_vectors_in_the_plane_percent": [-2.75, -2.75], "principal_strains_in_the_plane_percent": [-2.75, -2.75], "strain_along_the_growth_percent": 1.08, "mean_bonds_A": {"Ta–O": 1.966, "Nb–O": 1.967}, "mean_B_O_B_angles_degrees": {"in the plane": 179.9, "across the plane": 180.0}, "electronic_permittivity_r2scan": 5.03, "share_of_exact_exchange": 0.199, "orbitals_of_the_edges_r2scan": {"valence": {"O 2p": 0.999}, "conduction": {"Ta 5d": 0.448, "Nb 4d": 0.548}}, "gap_eV": {"r²SCAN": 2.405, "HSE06": 3.33, "dielectric-dependent hybrid": 3.636, "that hybrid with spin–orbit coupling": 3.581}, "structure_before_relaxing_A": {"symbols": ["O", "O", "O", "O", "O", "O", "O", "O", "O", "O", "O", "O", "Ta", "Ta", "Ta", "Nb", "K", "K", "K", "K"], "cell": [[5.49, 0.0, 0.0], [0.0, 5.49, 0.0], [0.0, 0.0, 8.117477]], "positions": [[1.23525, 1.50975, -0.202943], [3.98025, 1.23525, 0.202943], [1.50975, 4.25475, -0.202943], [4.25475, 3.98025, 0.202943], [0.274492, 0.0, 2.029369], [2.470508, 2.745, 2.029369], [1.23525, 1.50975, 4.261682], [3.98025, 1.23525, 3.855796], [1.50975, 4.25475, 4.261682], [4.25475, 3.98025, 3.855796], [-0.274492, 0.0, 6.088108], [3.019492, 2.745, 6.088108], [0.0, 0.0, 0.0], [2.745, 2.745, 0.0], [0.0, 0.0, 4.058739], [2.745, 2.745, 4.058739], [2.745, 0.0, 2.029369], [0.0, 2.745, 2.029369], [2.745, 0.0, 6.088108], [0.0, 2.745, 6.088108]]}, "structure_after_relaxing_A": {"symbols": ["O", "O", "O", "O", "O", "O", "O", "O", "O", "O", "O", "O", "Ta", "Ta", "Ta", "Nb", "K", "K", "K", "K"], "cell": [[5.49, 0.0, 0.0], [0.0, 5.49, 0.0], [-5e-05, 4.1e-05, 8.068916]], "positions": [[1.370562, 1.37325, 8.0689], [4.116764, 1.370586, 2.4e-05], [1.373186, 4.119455, 8.068892], [4.119388, 4.11679, 1.5e-05], [2.5e-05, 3e-06, 2.019234], [2.744979, 2.744991, 2.013105], [1.371785, 1.374464, 4.034475], [4.115555, 1.371854, 4.034431], [1.374394, 4.118187, 4.034485], [4.118165, 4.115577, 4.03444], [5.489925, 3.8e-05, 6.049681], [2.744971, 2.74505, 6.055811], [0.0, -0.0, 0.0], [2.745, 2.745, 0.0], [-2.5e-05, 2e-05, 4.034458], [2.744975, 2.74502, 4.034458], [2.745021, 2e-06, 2.019789], [-2.3e-05, 2.745028, 2.019782], [2.744929, 3.8e-05, 6.049126], [-2.8e-05, 2.745012, 6.049134]]}}], "superlattice": {"thicknesses_A": {"K₀.₅Ag₀.₅Ta₀.₂₅Nb₀.₇₅O₃": 22.1, "KTa₀.₇₅Nb₀.₂₅O₃": 26.2}, "atoms_held": [1, 3, 6, 8, 11, 14, 17, 20, 23, 26, 29, 31, 34, 36, 39, 42, 45, 48, 51, 53, 56, 59, 63, 66, 70, 73, 76, 79, 82, 85, 89, 92, 95, 98, 102, 105, 108, 111, 115, 118], "structure_before_relaxing_A": {"symbols": ["O", "O", "O", "O", "O", "O", "O", "O", "O", "O", "O", "O", "O", "O", "O", "O", "O", "O", "O", "O", "O", "O", "O", "O", "O", "O", "O", "O", "O", "O", "O", "O", "O", "Ta", "Ta", "Ta", "Nb", "Nb", "Nb", "Nb", "Nb", "Nb", "Nb", "Nb", "K", "K", "K", "Ag", "Ag", "Ag", "K", "K", "Ag", "Ag", "Ag", "O", "O", "O", "O", "O", "O", "O", "O", "O", "O", "O", "O", "O", "O", "O", "O", "O", "O", "O", "O", "O", "O", "O", "O", "O", "O", "O", "O", "O", "O", "O", "O", "O", "O", "O", "O", "O", "O", "O", "Ta", "Ta", "Ta", "Ta", "Ta", "Ta", "Ta", "Ta", "Ta", "Ta", "Nb", "Nb", "Nb", "K", "K", "K", "K", "K", "K", "K", "K", "K", "K", "K", "K", "K"], "cell": [[5.49, 0.0, 0.0], [0.0, 5.49, 0.0], [0.000797, -0.003486, 48.275102]], "positions": [[1.210498, 1.531228, 48.05696], [1.21005, 1.533398, 7.800449], [1.210399, 1.532082, 15.81904], [3.952088, 1.206872, 8.01883], [3.952437, 1.205556, 16.037421], [1.539058, 4.278326, 48.274863], [1.53861, 4.280496, 8.018352], [1.538959, 4.27918, 16.036943], [4.280648, 3.95397, 8.236732], [4.280997, 3.952654, 16.255323], [0.104187, 0.174088, 2.000566], [0.104536, 0.172772, 10.019157], [0.104885, 0.171456, 18.037748], [2.568881, 2.640998, 2.006525], [2.56923, 2.639682, 10.025116], [2.569579, 2.638366, 18.043707], [1.20612, 1.537246, 4.228083], [1.206469, 1.53593, 12.246674], [1.206818, 1.534614, 20.265265], [3.950871, 1.203537, 4.008643], [3.95122, 1.202221, 12.027234], [3.951569, 1.200905, 20.045825], [1.539478, 4.285147, 4.009948], [1.539827, 4.283831, 12.028539], [1.540176, 4.282515, 20.04713], [4.284229, 3.951438, 3.790508], [4.284578, 3.950122, 11.809099], [4.284927, 3.948806, 19.82769], [5.386162, 5.314596, 6.018025], [5.386511, 5.31328, 14.036616], [2.921468, 2.847686, 6.012065], [2.921817, 2.84637, 14.030656], [2.922166, 2.845054, 22.049247], [0.0, 0.0, 0.0], [0.000349, 5.488684, 8.018591], [0.000698, 5.487368, 16.037182], [2.745349, 2.743684, 8.018591], [2.745698, 2.742368, 16.037182], [0.000174, 5.489342, 4.009295], [0.000523, 5.488026, 12.027886], [0.000872, 5.48671, 20.046477], [2.745174, 2.744342, 4.009295], [2.745523, 2.743026, 12.027886], [2.745872, 2.74171, 20.046477], [2.779513, 5.454902, 2.006526], [2.779862, 5.453586, 10.025117], [2.780211, 5.45227, 18.043708], [0.025859, 2.721691, 2.006994], [0.026208, 2.720375, 10.025585], [0.026557, 2.719059, 18.044176], [2.710836, 0.033782, 6.012064], [2.711185, 0.032466, 14.030655], [5.46449, 2.766992, 6.011597], [5.464839, 2.765676, 14.030188], [5.465188, 2.76436, 22.048779], [1.371559, 1.3696, 24.068338], [1.371509, 1.369641, 32.137254], [1.371459, 1.369682, 40.20617], [4.117711, 1.366977, 24.068378], [4.117661, 1.367018, 32.137294], [4.117611, 1.367059, 40.20621], [4.116764, 1.370586, 2.4e-05], [1.374183, 4.115805, 24.06833], [1.374133, 4.115846, 32.137246], [1.374083, 4.115887, 40.206162], [4.120335, 4.113181, 24.068369], [4.120285, 4.113222, 32.137285], [4.120235, 4.113263, 40.206201], [4.119388, 4.11679, 1.5e-05], [0.000972, 5.486394, 26.087588], [0.000922, 5.486435, 34.156504], [0.000872, 5.486476, 42.22542], [2.745926, 2.741382, 26.081459], [2.745876, 2.741423, 34.150375], [2.745826, 2.741464, 42.219291], [1.372732, 1.370855, 28.102829], [1.372682, 1.370896, 36.171745], [1.372632, 1.370937, 44.240661], [4.116502, 1.368245, 28.102785], [4.116452, 1.368286, 36.171701], [4.116402, 1.368327, 44.240617], [1.375341, 4.114578, 28.102839], [1.375291, 4.114619, 36.171755], [1.375241, 4.11466, 44.240671], [4.119112, 4.111968, 28.102794], [4.119062, 4.112009, 36.17171], [4.119012, 4.11205, 44.240626], [0.000922, 5.486388, 22.049119], [0.000872, 5.486429, 30.118035], [0.000822, 5.48647, 38.186951], [0.000772, 5.486511, 46.255867], [2.745918, 2.741441, 30.124165], [2.745868, 2.741482, 38.193081], [2.745818, 2.741523, 46.261997], [0.000947, 5.486391, 24.068354], [0.000897, 5.486432, 32.13727], [0.000847, 5.486473, 40.206186], [2.745947, 2.741391, 24.068354], [2.745897, 2.741432, 32.13727], [2.745847, 2.741473, 40.206186], [2.745, 2.745, 0.0], [0.000922, 5.486411, 28.102812], [0.000872, 5.486452, 36.171728], [0.000822, 5.486493, 44.240644], [2.745922, 2.741411, 28.102812], [2.745872, 2.741452, 36.171728], [2.745822, 2.741493, 44.240644], [2.745968, 5.486393, 26.088143], [2.745918, 5.486434, 34.157059], [2.745868, 5.486475, 42.225975], [0.000924, 2.741419, 26.088136], [0.000874, 2.74146, 34.157052], [0.000824, 2.741501, 42.225968], [2.745926, 5.486388, 22.048564], [2.745876, 5.486429, 30.11748], [2.745826, 5.48647, 38.186396], [2.745776, 5.486511, 46.255312], [0.000919, 2.741403, 30.117488], [0.000869, 2.741444, 38.186404], [0.000819, 2.741485, 46.25532]]}, "structure_after_relaxing_A": {"symbols": ["O", "O", "O", "O", "O", "O", "O", "O", "O", "O", "O", "O", "O", "O", "O", "O", "O", "O", "O", "O", "O", "O", "O", "O", "O", "O", "O", "O", "O", "O", "O", "O", "O", "Ta", "Ta", "Ta", "Nb", "Nb", "Nb", "Nb", "Nb", "Nb", "Nb", "Nb", "K", "K", "K", "Ag", "Ag", "Ag", "K", "K", "Ag", "Ag", "Ag", "O", "O", "O", "O", "O", "O", "O", "O", "O", "O", "O", "O", "O", "O", "O", "O", "O", "O", "O", "O", "O", "O", "O", "O", "O", "O", "O", "O", "O", "O", "O", "O", "O", "O", "O", "O", "O", "O", "O", "Ta", "Ta", "Ta", "Ta", "Ta", "Ta", "Ta", "Ta", "Ta", "Ta", "Nb", "Nb", "Nb", "K", "K", "K", "K", "K", "K", "K", "K", "K", "K", "K", "K", "K"], "cell": [[5.49, 0.0, 0.0], [0.0, 5.49, 0.0], [0.000797, -0.003486, 48.275102]], "positions": [[1.288445, 1.453236, 48.21809], [1.21005, 1.533398, 7.800449], [1.21188, 1.530301, 15.828269], [3.952088, 1.206872, 8.01883], [3.951799, 1.202375, 16.036645], [1.485371, 4.215737, 48.235968], [1.53861, 4.280496, 8.018352], [1.541547, 4.278884, 16.035253], [4.280648, 3.95397, 8.236732], [4.286889, 3.946215, 16.250482], [0.058657, 0.09352, 2.002542], [0.104536, 0.172772, 10.019157], [0.093048, 0.159962, 18.038326], [2.650533, 2.686572, 2.003366], [2.56923, 2.639682, 10.025116], [2.579965, 2.651369, 18.045866], [1.233379, 1.511188, 4.172228], [1.206469, 1.53593, 12.246674], [1.142793, 1.599777, 20.218997], [3.95258, 1.169122, 4.008254], [3.95122, 1.202221, 12.027234], [3.91799, 1.205084, 20.05052], [1.578076, 4.286824, 4.009237], [1.539827, 4.283831, 12.028539], [1.545758, 4.323878, 20.051781], [4.347841, 3.888063, 3.836326], [4.284578, 3.950122, 11.809099], [4.260393, 3.975456, 19.892072], [5.395729, 5.320062, 6.019597], [5.386511, 5.31328, 14.036616], [2.916394, 2.837736, 6.012499], [2.921817, 2.84637, 14.030656], [2.837126, 2.798066, 22.058327], [0.003027, 0.003324, -0.001349], [0.000349, 5.488684, 8.018591], [-0.000128, 5.48756, 16.037678], [2.745349, 2.743684, 8.018591], [2.745637, 2.74359, 16.037865], [-0.051965, 5.509839, 4.009396], [0.000523, 5.488026, 12.027886], [0.044145, 5.451205, 20.048716], [2.714139, 2.789881, 4.010132], [2.745523, 2.743026, 12.027886], [2.762449, 2.68693, 20.05111], [2.752961, 5.481255, 1.979504], [2.779862, 5.453586, 10.025117], [2.791007, 5.440498, 18.040343], [0.022503, 2.721726, 1.999875], [0.026208, 2.720375, 10.025585], [0.016238, 2.722038, 18.050378], [2.699182, 0.045016, 6.017266], [2.711185, 0.032466, 14.030655], [5.470688, 2.758534, 6.007471], [5.464839, 2.765676, 14.030188], [5.466125, 2.760226, 22.061362], [1.248529, 1.493537, 23.967741], [1.371509, 1.369641, 32.137254], [1.370179, 1.370966, 40.201628], [4.007921, 1.267486, 24.100551], [4.117661, 1.367018, 32.137294], [4.116042, 1.36573, 40.204932], [4.01616, 1.258991, -0.039141], [1.474931, 4.226501, 24.101791], [1.374133, 4.115846, 32.137246], [1.375196, 4.117064, 40.204887], [4.204011, 4.029693, 24.117405], [4.120285, 4.113222, 32.137285], [4.121489, 4.111836, 40.208843], [4.244387, 3.991401, 0.098373], [0.023648, 5.510344, 26.087247], [0.000922, 5.486435, 34.156504], [0.006026, 5.491961, 42.223349], [2.721847, 2.718714, 26.078562], [2.745876, 2.741423, 34.150375], [2.74018, 2.736221, 42.217413], [1.388093, 1.357061, 28.119677], [1.372682, 1.370896, 36.171745], [1.384766, 1.35839, 44.256988], [4.132301, 1.383214, 28.105581], [4.116452, 1.368286, 36.171701], [4.128631, 1.381791, 44.234289], [1.363974, 4.101618, 28.105729], [1.375291, 4.114619, 36.171755], [1.359907, 4.099986, 44.234248], [4.107476, 4.124444, 28.084759], [4.119062, 4.112009, 36.17171], [4.103988, 4.126123, 44.218508], [-0.054432, 5.394752, 22.058248], [-0.002569, 5.482693, 30.118002], [0.000822, 5.48647, 38.186951], [-0.022634, 5.461066, 46.251763], [2.749979, 2.745038, 30.12395], [2.745868, 2.741482, 38.193081], [2.771823, 2.765321, 46.260235], [-0.00085, 5.482747, 24.063226], [0.000897, 5.486432, 32.13727], [0.001029, 5.48725, 40.205567], [2.749317, 2.743559, 24.066789], [2.745897, 2.741432, 32.13727], [2.745283, 2.741522, 40.204448], [2.742645, 2.742623, -0.003904], [0.002409, 5.48632, 28.101068], [0.000872, 5.486452, 36.171728], [-0.000562, 5.486488, 44.238677], [2.744309, 2.738241, 28.10355], [2.745872, 2.741452, 36.171728], [2.747463, 2.74453, 44.236287], [2.752095, 5.480715, 26.106014], [2.745918, 5.486434, 34.157059], [2.745483, 5.487041, 42.222628], [0.000353, 2.741815, 26.091247], [0.000874, 2.74146, 34.157052], [0.000295, 2.742112, 42.223067], [2.738629, 5.493452, 22.082001], [2.746517, 5.485609, 30.118226], [2.745826, 5.48647, 38.186396], [2.740221, 5.492543, 46.232328], [0.000975, 2.741154, 30.117797], [0.000869, 2.741444, 38.186404], [0.002131, 2.740918, 46.247631]]}}, "run_times": ["r²SCAN relaxation of a strained layer in the DFT code, 4 runs (20 atoms): 40 to 87 s each on 16 vCPUs (AMD EPYC, Intel Xeon).", "r²SCAN bands and permittivity of a strained layer in the DFT code (20 atoms): 151 s on 16 vCPUs (AMD EPYC).", "r²SCAN, HSE06, dielectric-dependent hybrid and spin–orbit levels of a strained layer in the DFT code, 2 runs (20 atoms): 177 to 204 s each on 16 vCPUs (Intel Xeon).", "r²SCAN bands and permittivity of a strained layer in the DFT code (20 atoms): 769 s on 16 vCPUs (Intel Xeon).", "r²SCAN relaxation of the superlattice (120 atoms): 286 s on 16 vCPUs (Intel Xeon)."]}